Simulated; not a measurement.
{"formula": "Cu2GeS3", "space_group": "Cc", "property": "large polarons", "method": {"name": "r²SCAN, by Fröhlich's model and Feynman's solution of it, from the band masses, the Born charges and the vibrations at Γ", "program": "dft", "known_error": "In our tests on six simple semiconductors and halides, the electrons' coupling lay within 20% of the value that follows from measurements in five (listed by Devreese, arXiv:cond-mat/0004497) and was half of it in CuCl (whose measured phonon we took from memory), and holes, edges of d or f bands and compounds of Pb, Bi or Po weren't tested."}, "notes": ["Masses are in electron masses, at the polar phonons' energy from each band edge, and α is the Fröhlich coupling. The model leaves out short-range forces, which can trap a carrier whatever its α.", "The remaining notes are on the crystal's structure and ground state.", "r²SCAN puts Cu's and Ag's filled d levels too high, so such a compound's gap is typically 0.6 to 1.1 eV too narrow, and can close."], "caution": "Some of these results are doubtful; see the notes after them.", "structure": {"cell": {"a": 6.423, "b": 11.212, "c": 6.443, "beta": 109.04}, "sites": [["Cu", "4a", 0, 0.0847, 0], ["Cu", "4a", 0.0039, 0.2523, 0.4994], ["Ge", "4a", 0.0199, 0.4125, 0.0187], ["S", "4a", 0.3793, 0.0823, 0.1329], ["S", "4a", 0.3806, 0.2471, 0.626], ["S", "4a", 0.3839, 0.4155, 0.1242]], "relaxed_in": "r²SCAN", "starting_structure": "a calculated one from the Materials Project"}, "values": {"electron_frohlich_coupling": 0.104, "electron_polaron_binding_meV": 3.9, "electron_polaron_mass_m_e": 0.15, "hole_frohlich_coupling": 0.248, "hole_polaron_binding_meV": 9.3, "hole_polaron_mass_m_e": 0.59, "mean_longitudinal_polar_phonon_meV": 37}, "ground_state": {"method": "r²SCAN", "program": "dft", "energy_above_hull_meV_per_atom": 9, "magnetic_order": "none"}, "notes_on_the_results": {"notes": ["ε∞ is 11.50 and ε₀ is 13.9, and 1/ε∞ − 1/ε₀, as a mean over directions, is 0.0147. The longitudinal polar modes that screen most lie between 32 and 50 meV.", "Electrons, at Γ: the conductivity mass is 0.14, and α uses ⟨√m⟩² = 0.13. Summed over the polar modes, α is 0.10, and with a mean phonon of 37 meV the length √(ħ/2mω) is 27.6 Å. The polaron is bound by 3.9 meV, and its mass is 0.15.", "Holes, at Γ: the conductivity mass is 0.55, and α uses ⟨√m⟩² = 0.85. Summed over the polar modes, α is 0.25, and with a mean phonon of 37 meV the length √(ħ/2mω) is 10.9 Å. The polaron is bound by 9.3 meV, and its mass is 0.59. With the band's anisotropy, the coupling adds to the polaron's mass, to first order, as α = 0.43 would in a round band. By direction and band, the masses run from about 0.11 to 6.8 or more, so one mass stands for them only roughly.", "Each band within 0.12 eV of an edge is calculated out to 0.4 Å⁻¹ from it, and interpolated smoothly between the calculated directions. The conductivity mass is from the carriers' mean squared speed in those bands, by Boltzmann's weights. Their kT is set to two fifths of the phonons' energy, so that a parabolic band's current would be carried at that energy.", "For the coupling and the range of masses, a band is taken as a parabola in each direction, which understates α and the polaron's mass where it flattens further out. Where it doesn't reach the phonons' energy, the parabola is fitted where it comes nearest to that, and is rough. In the coupling, a split-off band counts by its Boltzmann factor at 300 K, or is left out if it's over 0.04 eV away and flat in some direction. A polaron's mass is the conductivity mass times the factor that Feynman's whole solution gives for the ellipsoid that best fits its band.", "With so narrow a calculated gap, ε∞ and a light band's mass can be far off, and the polarons' values with them."]}, "run_times": {"this_property": ["r²SCAN DFPT Γ-point phonons, permittivity and Born charges with their ground state (12 atoms, 192 k-points, 896-point k-mesh for the field's response in a reduced basis): 17 min on 16 vCPUs (AMD EPYC).", "r²SCAN DFPT permittivity and Born charges with their ground state (12 atoms, 9×9×9 k-mesh, 3,584-point k-mesh for the field's response in a reduced basis): 38 min on 32 vCPUs (Intel Xeon).", "r²SCAN single point with band energies (12 atoms, 108 k-points, bands at 105 k-points): 34 s on 16 vCPUs (AMD EPYC).", "r²SCAN single point with band energies, 10 runs (12 atoms, 108 k-points): from 30 s (bands at 8 k-points) to 1.9 min (bands at 169 k-points) on 4 vCPUs, summing to 8.2 min.", "Together these used 26 vCPU-hours."]}}